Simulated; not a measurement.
{"formula": "Na2MgSiO4", "space_group": "Pna2_1", "property": "band gap", "method": {"name": "HSE06, without phonons or spin–orbit coupling, but for the values that name the coupling", "program": "dft", "known_error": "In our tests on crystals other than halides to which it gave 4 to 6 eV, HSE06 missed 14 measured band gaps by 0.4 eV on average, nearly always too narrow, and 28 edges of absorption by as much, either way."}, "notes": ["Coordinates of k are in the reciprocal axes of the conventional cell."], "values": {"band_gap_eV": 5.65, "gap_type": "indirect, but nearly direct", "valence_top_at": "zone-boundary point k = (0.5, 0.5, 0.5)", "conduction_bottom_at": "Γ", "least_direct_gap_eV": 5.67, "least_direct_gap_at": "Γ", "band_gap_with_spin_orbit_eV": 5.65}, "structure": {"cell": {"a": 10.91, "b": 5.267, "c": 7.038}, "sites": [["Na", "4a", 0.0892, 0.237, 0], ["Na", "4a", 0.1572, 0.7088, 0.2461], ["Mg", "4a", 0.1577, 0.6979, 0.75], ["Si", "4a", 0.0939, 0.194, 0.498], ["O", "4a", 0.0526, 0.7473, 0.9696], ["O", "4a", 0.111, 0.8875, 0.5273], ["O", "4a", 0.1444, 0.338, 0.6884], ["O", "4a", 0.1707, 0.2778, 0.3074]], "relaxed_in": "r²SCAN", "starting_structure": "a measured one from the Crystallography Open Database"}, "ground_state": {"method": "r²SCAN", "program": "dft", "energy_above_hull_meV_per_atom": 0, "band_gap_eV": 4.58, "magnetic_order": "none"}, "notes_on_the_results": {"notes": ["Spin–orbit coupling doesn't change the gap in r²SCAN on this structure, and so is taken not to change HSE06's."]}, "run_times": {"this_property": ["HSE06 single point with band energies (32 atoms, 18 k-points, bands at 6 k-points): 34 s on 16 vCPUs (AMD EPYC).", "r²SCAN+SOC single point with band energies (32 atoms, 36 k-points, with a search for the band edges over many further k-points): 1.9 min on 16 vCPUs (AMD EPYC).", "Together these used 40 vCPU-minutes.", "Of these, the runs added for a study of the band edges with spin–orbit coupling (methods run: r²SCAN+SOC) used 31 vCPU-minutes.", "A calculation may also rest on runs that weren't added for it."]}}